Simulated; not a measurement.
{"formula": "Sr2CrMoO6", "space_group": "P2_1/c", "property": "magnetic ordering temperature, exchange couplings and magnons", "method": {"name": "r²SCAN linear response, with a classical Monte Carlo", "program": "The DFT code and UppASD 6.0.2", "known_error": "On insulators it came within a fifth of the measured ordering temperature for 10 of 16 in our first test, but within a quarter for only 3 of 11 in a second, where it gave 0.5 to 5 times the measured one."}, "notes": ["The spins are turned slightly, with all the electrons free to relax, and the energy is mapped on E = −Σ J e·e over pairs of unit vectors, so a positive J favours parallel spins.", "The response is on a k-mesh of 450 points, with 212 empty bands and a smearing of 0.1 eV.", "The response leaves out the U with which the crystal was relaxed.", "The Curie–Weiss temperature is much rougher than an ordering temperature, and can have the wrong sign where couplings compete.", "The remaining notes are on the crystal's structure and ground state.", "The gap in r²SCAN+U may be too narrow, but a U on Mo or W can also open a gap in a crystal that is really a metal.", "r²SCAN+U can choose the wrong magnetic order, or give one to a crystal that really has none."], "structure": {"cell": {"a": 5.544, "b": 5.517, "c": 9.651, "beta": 125.2}, "sites": [["Sr", "4e", 0.2497, 0.0035, 0.7492], ["Cr", "2a", 0, 0, 0], ["Mo", "2d", 0.5, 0, 0.5], ["O", "4e", 0.2148, -0.0007, 0.2489], ["O", "4e", 0.2605, 0.7457, 0.0186], ["O", "4e", 0.2779, 0.2494, 0.0161]], "relaxed_in": "r²SCAN+U (U = 1 eV on Cr and 2.7 eV on Mo)", "starting_structure": "a calculated one from the Alexandria database"}, "values": {"curie_temperature_K": null}, "ground_state": {"method": "r²SCAN+U", "program": "dft", "energy_above_hull_meV_per_atom": 0, "magnetic_order": "ferrimagnetic"}, "notes_on_the_results": {"notes": ["Since this calculation closes the gap, none of the figures below is given as a value.", "In this calculation it is a metal, although the ground state has a gap, so what follows are a metal's couplings and may be far from the insulator's. Its spins are Cr 2.00 μB, with what they induce around them. The moment on Mo (0.43 μB) counts as induced, and not as a spin.", "The chief couplings in meV, each with the first atom's number of such neighbours: Cr–Cr +6.3 (2 at 5.52 Å), +9.3 (8 at 5.55 Å), +6.3 (2 at 5.55 Å), +7.5 (2 at 7.82 Å), +2.7 (2 at 7.82 Å), +6.0 (2 at 7.89 Å).", "All of one atom's couplings add up to: Cr +128 meV. The model fades them out between 7 and 14 Å, and each sum is of the faded ones, though the chief couplings are given whole.", "In the model this order is stable against every small turn, so no spiral, canting or other order lies lower.", "In a classical Monte Carlo (UppASD) it orders at 409 K, against 496 K in mean field. The Curie–Weiss temperature is +496 K.", "Magnons, by UppASD's linear spin-wave theory without anisotropy: their band is 161 meV wide, and the stiffness D of ħω = Dq² is 780 meV Å², the geometric mean of three principal values that run from 730 to 900. That is an exchange stiffness A of 5.2 pJ/m. The higher magnons would be broadened by the electrons' spin flips."]}, "run_times": {"this_property": ["r²SCAN single point (20 atoms, 75 k-points, spin-polarised, light settings): 18 s on 16 vCPUs (AMD EPYC).", "r²SCAN single point with exchange couplings (20 atoms, 450 k-points, spin-polarised): 43 min on 16 vCPUs (AMD EPYC).", "UppASD, classical Heisenberg Monte Carlo temperature scan with the model's ground state and spin waves (2 spins and 86 couplings per cell, supercells of some thousands of spins): 29 s on 16 vCPUs (AMD EPYC).", "Together these used 12 vCPU-hours."]}}